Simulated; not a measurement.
{"formula": "K3IrF6", "space_group": "P2_1/c", "property": "refractive index and optical absorption", "method": {"name": "r²SCAN by independent particles, moved to HSE06's gap, without excitons, local fields, phonons or spin–orbit coupling", "program": "dft", "known_error": "In our tests on 54 crystals with direct gaps over 1.2 eV, it missed the refractive index measured below the gap by 3% on average, while Abbe numbers were about a quarter too high, and absorption near the edge was often only half the measured."}, "notes": ["If p, d or f levels of Ir form a band edge, spin–orbit coupling mixes them, which can brighten a weak or forbidden transition, though not one that parity forbids.", "If this gap lies between the filled and the empty d levels of Ir, excitations within that shell can absorb light far below it.", "The onsets share the error of HSE06's gap. We have no test on such crystals, and in our tests on nine compounds of Pd, Pt or Ir without moments, none an oxide, fluoride or chloride, HSE06 missed the measured gap by 0.3 eV on average, either way.", "Coordinates of k are in the reciprocal axes of the conventional cell.", "The remaining notes are on the crystal's structure and ground state.", "In our tests on compounds of Rh, Ir, Pd, Pt or Au with oxygen or a halogen, the gap in r²SCAN was typically 30 to 50% narrower than HSE06's, which may itself be too wide.", "With spin–orbit coupling a gap in r²SCAN is usually too narrow, so it needn't be nearer the real one than the gap without."], "caution": "Some of these results are doubtful; see the notes after them.", "structure": {"cell": {"a": 6.076, "b": 6.374, "c": 10.565, "beta": 124.47}, "sites": [["K", "2a", 0, 0, 0], ["K", "4e", 0.2692, 0.0597, 0.7503], ["Ir", "2d", 0.5, 0, 0.5], ["F", "4e", 0.1816, 0.0397, 0.2819], ["F", "4e", 0.277, 0.6759, 0.046], ["F", "4e", 0.3935, 0.2356, 0.0586]], "relaxed_in": "r²SCAN", "starting_structure": "a calculated one from the Alexandria database"}, "values": {"refractive_index_at_long_wavelengths": 1.49, "electronic_permittivity": 2.21, "refractive_index_at_589_nm": 1.5, "birefringence_at_long_wavelengths": 0.005, "birefringence_at_589_nm": 0.005, "abbe_number": 78, "onset_of_direct_absorption_at_1_per_μm_eV": 4.89, "onset_above_band_gap_eV": 0.1, "onset_of_direct_absorption_at_10_per_μm_eV": 9.06, "direct_absorption_at_589_nm_per_μm": 0, "efficiency_of_an_ideal_solar_cell_0.5_μm_thick_by_direct_absorption_percent": 0.0}, "ground_state": {"method": "r²SCAN", "program": "dft", "energy_above_hull_meV_per_atom": 13, "magnetic_order": "none"}, "notes_on_the_results": {"notes": ["Every transition is moved up by 1.66 eV, which makes the least direct gap 4.81 eV, as in HSE06. That is also its band gap, to within 0.02 eV.", "The transition across r²SCAN's least direct gap, at the zone-boundary point k = (0.5, 0.5, −0.5), is forbidden or nearly so: its Kane energy 2|p|²/m is under 0.01 eV. No transition at that point up to 3.0 eV higher has a mean Kane energy of 1 eV.", "The polarisations' onsets lie close together: their spread, from where one reaches 1 per μm to where all do, is 0.03 eV.", "Up to 12 eV, the mean ε₂, smoothed by 0.1 eV, has peaks of 3.8 at 9.3 eV and 8.3 at 10.2 eV.", "Spin–orbit coupling, which is left out, narrows the least direct gap by 0.35 eV, and may move the onsets by as much.", "The remaining notes are on the crystal's structure and ground state.", "The crystal lies 13 meV per atom above another structure of this formula, one built by analogy with a form of K₃IrCl₆, in space group P2_1/c too but with its atoms arranged differently."]}, "run_times": {"this_property": ["HSE06 single point with band energies (20 atoms, 18 k-points, bands at 6 k-points): 24 s on 16 vCPUs (Intel Xeon).", "r²SCAN single point with independent-particle optics (20 atoms, 60 k-points, 165 bands, k·p interpolation between the k-points): 82 s on 4 vCPUs (Intel Xeon).", "r²SCAN single point with independent-particle optics (20 atoms, 60 k-points, 1 k-point for the optics, 44 empty bands): 38 s on 4 vCPUs (Intel Xeon).", "Together these used 14 vCPU-minutes."]}}